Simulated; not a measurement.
{"formula": "Cs3LaCe2Te6", "space_group": "C2/m", "property": "Bader charges", "method": {"name": "r²SCAN+rVV10, with Bader's analysis of the density", "program": "our DFT code", "known_error": "In our tests on over 100 crystals, our DFT code's and VASP's mean charges of an element differed by 0.01 e in the median, and by about 0.3 e at most, in perchlorates, where our DFT code's match a calculation with all the electrons."}, "notes": ["A Bader charge is not an oxidation state: in a salt it's usually smaller, and in an alloy it also counts how the atoms share the space.", "Our own script averages the atoms' charges, and gives any maximum of the density on a bond between two like atoms of a non-metal or metalloid to those atoms.", "The values leave out spin–orbit coupling.", "The remaining notes are on the crystal's structure and ground state.", "r²SCAN leaves the 4f electron of trivalent Ce at the Fermi level, which can make an insulator a metal. A partly filled 4f shell has several states in r²SCAN, and a calculation can end in one that is up to 0.1 eV per atom above the lowest.", "r²SCAN+rVV10 can choose the wrong magnetic order, or give one to a crystal that really has none."], "caution": "The crystal's structure or ground state is in some doubt; see the notes after the results.", "values": {"mean_charges_e": {"Cs": 0.76, "La": 1.77, "Ce": 1.73, "Te": -1.25}, "mean_basin_volumes_Å3": {"Cs": 41.1, "La": 24.0, "Ce": 23.3, "Te": 52.2}}, "structure": {"cell": {"a": 8.144, "b": 14.105, "c": 9.256, "beta": 107.05}, "sites": [["Cs", "2a", 0, 0, 0], ["Cs", "4g", 0, 0.3341, 0], ["La", "2d", 0, 0.5, 0.5], ["Ce", "4h", 0, 0.1667, 0.5], ["Te", "4i", 0.2301, 0, 0.6972], ["Te", "8j", 0.2337, 0.3322, 0.6975]], "relaxed_in": "r²SCAN+rVV10", "starting_structure": "a calculated one from the Alexandria database"}, "ground_state": {"method": "r²SCAN+rVV10", "program": "our DFT code", "energy_above_hull_meV_per_atom": 0, "magnetic_order": "antiferromagnetic"}, "notes_on_the_results": {"notes": ["The remaining notes are on the crystal's structure and ground state.", "Beside the open 4f shell of trivalent Ce, the gap in r²SCAN+rVV10 usually opens at the 4f levels, and one of this size was typically a third of HSE06's in our tests."]}, "run_times": {"this_property": ["Our DFT code, r²SCAN+rVV10 single point with Bader charges (12 atoms, 96 k-points, spin-polarised): 75 s on 16 vCPUs (AMD EPYC)."]}}